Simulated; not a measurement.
{"formula": "Ca2GaGe2", "space_group": "P4/mbm", "property": "relaxed structure and formation energy", "method": {"name": "r²SCAN", "program": "dft", "known_error": "On alloys and other crystals with few anions or none in our tests, it missed measured formation enthalpies by 0.05 eV per atom and volumes by 1.5% on average. Its competing phases and elements may have used any of our builds. Put on one zero, their energies agreed within 0.13 meV per atom in nine of ten, but about one magnetic run in fifty ended in another state."}, "notes": ["A learned potential took the relaxation's first steps, and DFT finished it. No distortion of lower symmetry was looked for, except any that an order of spins or orbitals brings, so the crystal may be unstable against one.", "The hull is built from a list of measured and predicted phases of these elements, in the same method. Most of those were relaxed by a learned potential and then loosely by DFT, which in a few left the potential's cell as it was.", "The states at the Fermi level are averaged over about 0.1 eV.", "The formation energy is relative to fcc Ca, α-Ga and diamond Ge.", "Our list of phases has no other structure of this formula, so none was compared."], "values": {"formation_energy_eV_per_atom": -0.566, "energy_above_hull_meV_per_atom": 108, "cohesive_energy_eV_per_atom": 3.52, "band_gap_eV": 0.0, "states_at_fermi_level_per_eV_per_atom": 0.39, "unenhanced_sommerfeld_coefficient_mJ_per_K2_per_mol_of_atoms": 0.92, "density_g_per_cm3": 4.36, "volume_Å3_per_atom": 22.49, "magnetic_order": "none", "dimensions_of_bonding": 3, "is_polar": false, "nearest_neighbours_Å": {"Ge–Ge": 2.54, "Ga–Ge": 2.77, "Ca–Ge": 3.01}, "neighbours": {"Ca": "6 Ge (2 at 3.01 and 4 at 3.12 Å), 4 Ga at 3.45 Å and 5 Ca (1 at 3.47 and 4 at 3.68 Å)", "Ga": "4 Ge at 2.77 Å and 8 Ca at 3.45 Å", "Ge": "1 Ge at 2.54 Å, 2 Ga at 2.77 Å and 6 Ca (2 at 3.01 and 4 at 3.12 Å)"}, "lowest_mixture_of_other_formulas": [{"formula": "CaGaGe", "space_group": "P6_3/mmc", "share_of_atoms": 0.6, "formation_energy_eV_per_atom": -0.619, "structure_is_from": "the Materials Project"}, {"formula": "CaGe", "space_group": "Cmcm", "share_of_atoms": 0.4, "formation_energy_eV_per_atom": -0.757, "structure_is_from": "the Materials Project"}], "energy_above_that_mixture_meV_per_atom": 108}, "structure": {"cell": {"a": 7.044, "c": 4.533}, "sites": [["Ca", "4g", 0.1744, 0.6744, 0], ["Ga", "2b", 0, 0, 0.5], ["Ge", "4h", 0.3727, 0.8727, 0.5]], "relaxed_in": "r²SCAN", "before_relaxation": {"source": "a calculated one from the Alexandria database", "space_group": "P4/mbm", "cell": {"a": 7.12, "c": 4.558}, "sites": [["Ca", "4g", 0.1737, 0.6737, 0], ["Ga", "2b", 0, 0, 0.5], ["Ge", "4h", 0.3714, 0.8714, 0.5]]}}, "notes_on_the_results": {"notes": ["No moments survive from a start with parallel spins."]}, "run_times": {"relaxation_and_ground_state": ["The learned potential PET-MAD, first guess at the structure, which DFT may not use (10 atoms): 14 s on 4 vCPUs (AMD EPYC).", "r²SCAN single point, 4 runs (10 atoms): from 9 s (144 k-points, light settings) to 16 s (384 k-points) on 4 vCPUs (AMD EPYC), summing to 47 s.", "r²SCAN relaxation (10 atoms, 160 k-points, 5 steps): 20 s on 4 vCPUs (AMD EPYC).", "r²SCAN single point with band energies (10 atoms, 192 k-points, bands at 118 k-points): 10 s on 16 vCPUs (AMD EPYC).", "Together these used 8.1 vCPU-minutes."]}}